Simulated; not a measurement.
{"formula": "Ba3SiBr2", "space_group": "Immm", "property": "electric field gradients and quadrupole couplings", "method": {"name": "r²SCAN+rVV10", "program": "dft", "known_error": "In our tests on 74 crystals, 83 quadrupole couplings of various elements lay typically 10% from the measured ones, and within 25% four times in five, though small ones can be far off."}, "notes": ["The gradients are for atoms at rest. Vzz is the tensor's principal value of largest size. A coupling is the size of eQVzz/h, for the isotope's tabulated quadrupole moment Q (Stone, IAEA, INDC(NDS)-0833, 2021). A site's number counts its element's sites in the structure's order."], "caution": "Some of these results are doubtful; see the notes after them.", "structure": {"cell": {"a": 4.83, "b": 6.663, "c": 14.326}, "sites": [["Ba", "2a", 0, 0, 0], ["Ba", "4i", 0, 0, 0.3493], ["Si", "2d", 0.5, 0, 0.5], ["Br", "4j", 0.5, 0, 0.17]], "relaxed_in": "r²SCAN+rVV10", "starting_structure": "a calculated one, made by putting other elements into a structure from the Materials Project or the Crystallography Open Database and relaxing it with the learned potential PET-OMat"}, "values": {"sites": {"Ba1": {"Vzz_1e21_V_per_m2": -22.2, "asymmetry": 0.0, "isotope": "137Ba", "quadrupole_coupling_size_MHz": 127, "highest_NQR_line_MHz": 63.4}, "Ba2": {"Vzz_1e21_V_per_m2": -7.36, "asymmetry": 0.85, "isotope": "137Ba", "quadrupole_coupling_size_MHz": 42.0, "highest_NQR_line_MHz": 23.4}, "Si": {"Vzz_1e21_V_per_m2": -1.41, "asymmetry": 0.73}, "Br": {"Vzz_1e21_V_per_m2": 1.68, "asymmetry": 0.5, "Vzz_axis": "along a", "isotope": "79Br", "quadrupole_coupling_size_MHz": 12.6, "highest_NQR_line_MHz": 6.53}}}, "ground_state": {"method": "r²SCAN+rVV10", "program": "dft", "energy_above_hull_meV_per_atom": 0, "magnetic_order": "none"}, "notes_on_the_results": {"notes": ["By Löwdin's projections, Br's p orbital along the axis of Vzz holds 1.80 electrons, and the two across it 1.80 each on average. These counts move charge from anions to cations, so they compare only between sites with like neighbours, and to about 0.03 electron. In our tests an imbalance of under 0.2 electron followed the gradient poorly.", "At Ba1, Ba2 and Si, a coarser mesh of k-points may change the gradient by up to a quarter, or by 0.04 × 10²¹ V/m² where it is small.", "Where the asymmetry is near 1, Vzz's sign and axis say little.", "The remaining notes are on the crystal's structure and ground state.", "The ground state's bands, in r²SCAN+rVV10, touch or overlap only slightly, and that functional can close a real gap."]}, "run_times": {"this_property": ["r²SCAN+rVV10 single point with electric field gradients, 2 runs (6 atoms): 10 s (960 k-points) and 18 s (2,000 k-points) on 16 vCPUs.", "r²SCAN+rVV10 single point (6 atoms, 432 k-points): 28 s on 4 vCPUs (Intel Xeon).", "Together these used 9.3 vCPU-minutes."]}}